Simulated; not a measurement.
{"step": "SiOC(CH3)(CHC(CH3)(O))* → acac* + Si*", "abbreviations": {"acac": "acetylacetonate, C5H7O2"}, "face": "MnP-type RhSi(011)", "about": "Part of a network of reactions for the thermal atomic layer deposition of RhSi on itself. The slab was cut from the crystal at rev-vdW-DF2's lattice (a = 5.570, b = 3.107, c = 6.393 Å), and is 7.0 Å thick, with its lowest 50% of atoms held and Si outermost. In rev-vdW-DF2 it had the lowest surface energy of 38 endings of 9 low-index faces that aren't polar, each in its smallest cell, at chemical potentials midway between those of the film's equilibria with its two neighbouring solids. In rev-vdW-DF2's tests of this slab with Cl, CO and an adatom, a finer k-mesh than the energies' moved an energy of adsorption by up to 0.02 eV (1.2%), and more held layers by 0.05 eV (3.8%), where the percentages are of those energies' mean size. The film is taken to be this form of the crystal, though it may grow in another, or be amorphous.", "method": "Plane-wave PAW DFT in our DFT code. rev-vdW-DF2 made the structures and vibrations, from starts that learned potentials proposed, and r²SCAN+rVV10, optB88-vdW and RPBE are single points on those structures. optB88-vdW is close kin to rev-vdW-DF2, so their agreement shows little, and RPBE has no dispersion, so it binds large fragments too weakly. A star marks what is adsorbed. Each fragment is alone in its cell on a clean face, where a film that grows is crowded and rough. Energies are electronic, with no zero-point energy unless they say so. The slab is Rh48Si48, with its lowest 48 atoms held, in a cell of 1.58 nm² by 25 Å, with a dipole correction. Its k-mesh is 2×2 shifted for structures and 2×2 shifted for energies, which are extrapolated from a Gaussian smearing of 0.2 eV. Each energy had a search for lower electronic states. rev-vdW-DF2's also tested for a magnet, and the other methods have spin only where it found one. Wavenumbers are with the slab held still, so by the reduced mass the stretch of a bond to one of its atoms is too low, by up to about half where that atom is much the lighter. Reactants and products are each at their lowest found, and apart, from runs that aren't among those timed here. Atoms count as bonded within 1.22 times the sum of their covalent radii plus 0.1 Å, and hollows of different stacking aren't told apart.", "search": "The learned potential PET-MAD began 18 scans and 40 guesses with the bonds half made, and refined the lowest, which it also tried at 24 other places. Another learned potential climbed from 32 copies of the lowest tops. DFT tried 4 of the lowest paths, and a lower one may exist. Moves between sites and conformers are taken to be faster than the step. One calculator jumped between all these structures, which is the likely cause of any warning on its trajectory's energy.", "known_errors": ["Against 15 barriers of small molecules on Ru, Rh, Ir and NiAl, derived from measurements (three are those of functionals that match molecular beams, one of them RPBE), the mean absolute error was 0.41 eV (46% of the mean size) in rev-vdW-DF2, 0.50 (55%) in r²SCAN+rVV10, 0.35 (39%) in optB88-vdW and 0.16 (18%) in RPBE. On average rev-vdW-DF2 put the 7 from the gas 0.56 eV (77%) too low, the 5 splittings on the surface 0.29 eV (31%) too low and the 3 recombinations 0.28 eV (22%) too high. In rev-vdW-DF2, 29 differences between them of over 0.2 eV (0.87 on average) were 58% off, and 86% had the right sign. So rev-vdW-DF2 missed our pass mark (0.2 eV and 25%, with differences under 50% off and 85% right in sign). RPBE met it. Trends between faces are barely tested. No measured case had a halogen, a precursor or a large ligand, or was on Mo or a silicide.", "A random 162 steps were searched again on PET-MAD alone, about three times as hard and from another seed. In rev-vdW-DF2 its top was over 0.1 eV lower (about 14% of a typical barrier) in 24, and that much higher in 11. Only 10 of the lower ones were converged saddles that lead to the products, and those were at most 0.5 eV lower.", "As a test of the program alone, VASP made r²SCAN+rVV10 single points on the same structures for 1099 steps of smaller fragments without spin. Its barriers differed from our DFT code's by a mean 0.004 eV (0.6% of their mean size), and by at most 0.03."], "outcome": "The top is a saddle that was converged on DFT's forces, with a negative curvature along its mode. DFT relaxations from its two sides gave the structures before and after it. Those could stop at 0.05 eV/Å, so either may be a shelf and no true minimum.", "top_above_the_reactants_eV": {"rev-vdW-DF2": 0.88, "r²SCAN+rVV10": 1.09, "optB88-vdW": 0.89, "RPBE": 0.54, "range": "0.55 eV, 65% of their mean size (0.21 eV without RPBE)"}, "reaction_energy_eV": {"rev-vdW-DF2": 0.14, "r²SCAN+rVV10": 0.17, "optB88-vdW": 0.24, "RPBE": 0.29, "range": "0.15 eV, 71% of their mean size (0.10 eV without RPBE)", "signs": "agree"}, "rates": {"about": "By transition-state theory, at kT/h over the highest in free energy of the top and the two sides, with no tunnelling, diffusion or count of equivalent paths. Where two fragments meet, a constant is per site, and is to be multiplied by both coverages. The adsorbate's atoms vibrate harmonically on a rigid slab, with imaginary modes and those under 50 cm⁻¹ raised to that, which understates the entropy of what is loosely bound.", "°C": [200, 300, 400], "forward": {"rev-vdW-DF2_zero_point_change_to_the_top_eV": -0.02, "rev-vdW-DF2_prefactor_over_the_top_at_300_°C_per_s": "7.9e+13", "log10_rate_constant_per_s": {"rev-vdW-DF2": [4.7, 6.3, 7.5], "r²SCAN+rVV10": [2.4, 4.5, 6.0], "optB88-vdW": [4.6, 6.3, 7.5], "RPBE": [8.3, 9.4, 10.1], "range": [5.9, 4.9, 4.1], "range_without_RPBE": [2.3, 1.8, 1.5]}}, "backward": {"rev-vdW-DF2_zero_point_change_to_the_top_eV": 0.0, "rev-vdW-DF2_prefactor_over_the_top_at_300_°C_per_s": "2.8e+14", "log10_rate_constant_per_s": {"rev-vdW-DF2": [6.4, 7.9, 8.9], "r²SCAN+rVV10": [4.6, 6.4, 7.6], "optB88-vdW": [7.5, 8.7, 9.6], "RPBE": [11.7, 12.2, 12.6], "range": [7.1, 5.8, 5.0], "range_without_RPBE": [2.9, 2.3, 2.0]}}}, "in_rev-vdW-DF2": {"apart": {"SiOC(CH3)(CHC(CH3)(O))*": "O to 1 Si; C to 1 Si; Si to 2 Rh and 1 Si", "acac*": "O to 1 Si (×2); C to 1 Rh (×2)", "Si*": "Si to 4 Rh and 2 Si"}, "along_the_path": {"before": {"eV_against_the_top_on_the_structures_mesh": -0.63, "parting_O14–Si15_Å": 1.77, "bonded": "O to 1 Si; Si to 3 Rh and 2 Si"}, "top": {"eV_against_the_top_on_the_structures_mesh": 0.0, "parting_O14–Si15_Å": 2.29, "bonded": "O to 1 Si (×2); Si to 3 Rh and 2 Si"}, "after": {"eV_against_the_top_on_the_structures_mesh": -0.13, "parting_O14–Si15_Å": 2.78, "bonded": "O to 1 Si (×2); Si to 3 Rh and 2 Si"}}, "at_the_top": {"bonds_to_the_slab_Å": {"O6–Si(s)": [1.79], "O14–Si(s)": [2.24], "Si15–Rh(s)": [2.46, 2.52, 2.65], "Si15–Si(s)": [2.51, 2.61]}, "own_bonds_Å": {"C1–C5": 1.49, "C5–O6": 1.31, "C5–C7": 1.39, "C7–C9": 1.41, "C9–C10": 1.5, "C9–O14": 1.29}, "bader_charge_e": -0.34, "bader_charges_e": {"C1": 0.01, "C5": 0.68, "O6": -1.31, "C7": -0.03, "C9": 0.74, "C10": 0.01, "O14": -1.2, "Si15": 0.51}, "work_function_eV": {"clean": 4.84, "with_it": 4.03}, "d_band_centre_of_the_bonded_atoms_when_clean_eV": -2.07, "largest_move_of_a_slab_atom_Å": 0.42, "wavenumbers_cm-1": "69i 47 55 85 119 132 137 156 162 180 183 260 283 288 397 434 505 535 617 658 783 924 940 997 1002 1006 1008 1158 1277 1322 1342 1343 1402 1409 1420 1422 1490 1534 2892 2921 2990 2995 3053 3054 3119", "structure_Å": "C1 0.00 0.00 3.16; H2 -0.17 -0.58 4.07; H3 0.83 0.71 3.29; H4 0.30 -0.68 2.34; C5 -1.22 0.73 2.72; O6 -1.01 1.61 1.77; C7 -2.47 0.50 3.27; H8 -2.58 -0.28 4.03; C9 -3.57 1.34 3.01; C10 -4.89 1.16 3.69; H11 -5.62 0.83 2.93; H12 -4.84 0.42 4.49; H13 -5.25 2.12 4.08; O14 -3.46 2.30 2.16; Si15 -4.96 3.51 0.92; Si(s) -2.10 2.02 0.41; Si(s) -5.10 3.93 -1.54; Rh(s) -4.47 1.71 -0.67; Rh(s) -7.06 2.75 -0.49; Rh(s) -2.93 4.21 -0.40; Si(s) -6.89 5.07 0.11"}}, "run_times": ["a search for a fragment's poses with the learned potential PET-MAD (111 atoms): 415 s on 16 vCPUs (AMD EPYC).", "a search for a step's saddles with the learned potential PET-MAD (111 atoms): 1,927 s on 16 vCPUs (AMD EPYC).", "rev-vdW-DF2 search for a saddle and its ends in our DFT code, with the learned potential PET-MAD choosing the steps, 2 runs (111 atoms): 568 to 1,604 s each on 16 vCPUs (AMD EPYC).", "rev-vdW-DF2 relaxation of a slab in our DFT code (96 atoms): 34 s on 16 vCPUs (AMD EPYC).", "rev-vdW-DF2 single point on a slab in our DFT code, with a search for lower electronic states, 3 runs (96 to 111 atoms): 30 to 267 s each on 16 vCPUs (AMD EPYC).", "r²SCAN+rVV10 single point on a slab in our DFT code, with a search for lower electronic states, 2 runs (96 to 111 atoms): 138 to 154 s each on 16 vCPUs (AMD EPYC).", "optB88-vdW single point on a slab in our DFT code, with a search for lower electronic states, 2 runs (96 to 111 atoms): 26 to 42 s each on 16 vCPUs (AMD EPYC).", "RPBE single point on a slab in our DFT code, with a search for lower electronic states, 2 runs (96 to 111 atoms): 19 to 30 s each on 16 vCPUs (AMD EPYC, Intel Xeon).", "searches for saddles and their ends with a learned potential, and not DFT (111 atoms): 21 s on one shared H100.", "rev-vdW-DF2 force constants of an adsorbate by finite differences in our DFT code, 3 runs (111 atoms): 634 to 1,568 s each on 16 vCPUs (AMD EPYC, Intel Xeon)."]}